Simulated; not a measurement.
{"material": "amorphous Si₀.₆Ga₀.₄O₁.₈ on monolayer MoS₂", "family": "amorphous insulators on monolayer channels", "design": {"channel": "MoS2", "host": "Si", "guest": "Ga", "share": 0.4, "nitrogen": 0}, "what": "one periodic stack of amorphous Si₀.₆Ga₀.₄O₁.₈ and monolayer MoS₂, with two interfaces", "formula": "Ga18Mo12H8O85S24Si27", "method": "A stack is periodic, with one perfect trigonal prismatic sheet of 12 formula units between the two faces of a film of the insulator. The film was melted and quenched alone by the learned potential PET-MAD, with every mass set to 25 u, and four hydrogens on each face, which extra anions balance (two H₂O in an oxide). Restraints kept it within 21 Å, the anions apart, and each hydrogen on an anion near its face. That potential, with D3's dispersion, laid the sheet on the film and set the stack's height. Then r²SCAN+rVV10 relaxed its atoms for up to about eight steps at Γ, and r²SCAN at one other k-point lined up the sheet and the film's middle by the potentials at their atoms. The insulator's edges are medians over 6 cells of the glass alone, which PET-MAD quenched and r²SCAN relaxed. They are from PBE0 with 1/ε∞ of exact exchange, in one snapshot of PET-MAD's zero-point and 300 K vibrations. The sheet is cut from the 2H crystal, as r²SCAN+rVV10 relaxes that. Its edges are the free sheet's in HSE06, each moved as spin–orbit coupling moves r²SCAN's. The code is our DFT code, but for the crystal, the spin–orbit shifts and the glass's ε∞, which are VASP's.", "check_against_measurements": {"summary": "This method failed its check, against 20 barriers for holes by photoemission on MoS₂ and WS₂ of one or more layers. A change of insulator was 1.31 eV off (root mean square), where 0.5 was allowed and predicting no change gives 1.28. The values were 1.0 eV off, and the worst, one each of TiO₂ and ZnO, 2.5 eV. Three changes of channel on silica were 0.95 eV off, against 0.57. Six conduction edges by internal photoemission were from 0.4 eV too low to 1.4 eV too high. These figures are from before hydrogen was tethered to the anions in the melt. The channel's gap, which the barrier for electrons subtracts, is unchecked, as are the density, the permittivity and the bonds.", "properties": {}}, "caveats": ["The barriers rest on the dipoles of the film's faces, which the potential and the assumed amount of hydrogen set, and the standard errors leave that out. The potential feels no long-range field, and nothing keeps a film unpolarised. So a stack's barriers are for the film's middle, between faces whose own can differ by 2 eV. An insulator that is grown on a sheet may meet it quite differently, and its screening of the sheet's gap isn't included.", "A stack has a gap if r²SCAN gives it over 0.3 eV at its one k-point. The others are averaged in, and the mean is unsound if they are the majority.", "By our own rule, a cell is partly crystallised if its cations' strongest Bragg peak is over half a perfect crystal's. Glassy ones have 0.15 to 0.4 of it, and some lie between.", "The hybrid's gaps of these glasses can miss those of real films by about 2 eV either way. Silica's is 9.9 eV against a measured 8.9 (Afanas'ev and Stesmans, 2000).", "The quick quench leaves defects in some films, such as molecules of water, or silicon with under four anions."], "against_photoemission": "This very pair wasn't compared. In the check's SiO₂ on monolayer MoS₂, the insulator's conduction edge over the channel's valence edge is 1.41 eV above one group's measured value. In the check's SiO₂ on multilayer MoS₂, the insulator's conduction edge over the channel's valence edge is 0.97 eV above one group's measured value. This design may miss by another amount.", "this_stack": {"electron_barrier_ev": 1.345, "hole_barrier_ev": 3.891, "r2scan_gap_at_one_k_point_ev": 2.132}, "mean_of_all_stacks": {"electron_barrier_ev": 1.469, "hole_barrier_ev": 3.758, "percent_with_a_gap": 100.0}, "partly_crystallised": false, "strongest_bragg_peak_of_the_cations": 0.226, "closest_pair_across_without_hydrogen": {"atoms": "S–O", "angstrom": 3.11}, "hydrogens_on_no_anion": 0, "oxygens_with_two_or_more_hydrogens": 0, "silicons_with_under_four_anions": 0, "quench_ps": 13.8, "structure_from_learned_potential": {"lattice_angstrom": [[11.0, 0.0, 0.0], [-5.5, 9.526, 0.0], [0.0, 0.0, 28.199]], "sites_fractional": [["Mo", 0.1768, 0.6721, 0.0627], ["S", 0.8416, 0.3381, 0.0075], ["S", 0.844, 0.339, 0.1178], ["Mo", 0.3427, 0.0058, 0.0629], ["S", 0.0096, 0.672, 0.0076], ["S", 0.0102, 0.6735, 0.1175], ["Mo", 0.1767, 0.1723, 0.0617], ["S", 0.8422, 0.8382, 0.007], ["S", 0.8442, 0.8393, 0.1173], ["Mo", 0.3432, 0.5056, 0.0626], ["S", 0.0095, 0.1719, 0.0066], ["S", 0.0112, 0.1726, 0.1163], ["Mo", 0.5097, 0.8385, 0.0632], ["S", 0.1772, 0.5061, 0.0072], ["S", 0.1762, 0.5052, 0.1176], ["Mo", 0.5083, 0.3384, 0.0633], ["S", 0.177, 0.0056, 0.0069], ["S", 0.1754, 0.0063, 0.1175], ["Mo", 0.676, 0.6725, 0.0628], ["S", 0.3439, 0.3397, 0.0074], ["S", 0.3412, 0.3384, 0.1176], ["Mo", 0.8432, 0.0054, 0.0622], ["S", 0.5097, 0.6728, 0.0078], ["S", 0.5093, 0.6718, 0.1181], ["Mo", 0.6753, 0.1722, 0.063], ["S", 0.3446, 0.8393, 0.0082], ["S", 0.3425, 0.8388, 0.1181], ["Mo", 0.8432, 0.5053, 0.0629], ["S", 0.5088, 0.1734, 0.0084], ["S", 0.5087, 0.1725, 0.1184], ["Mo", 0.01, 0.8393, 0.0621], ["S", 0.6754, 0.5047, 0.0084], ["S", 0.6765, 0.5062, 0.118], ["Mo", 0.0101, 0.3387, 0.062], ["S", 0.6751, 0.0055, 0.0078], ["S", 0.677, 0.0061, 0.1178], ["Si", 0.8538, 0.1562, 0.5362], ["O", 0.6527, 0.0334, 0.321], ["O", 0.6711, 0.2052, 0.7527], ["Si", 0.3127, 0.0454, 0.3705], ["O", 0.6431, 0.6756, 0.4211], ["O", 0.2328, 0.9352, 0.4119], ["O", 0.9215, 0.6443, 0.5575], ["O", 0.8804, 0.0179, 0.2996], ["Ga", 0.8897, 0.6291, 0.8907], ["Ga", 0.5417, 0.2525, 0.7427], ["O", 0.7388, 0.1864, 0.5598], ["O", 0.5513, 0.5521, 0.652], ["Ga", 0.0296, 0.2853, 0.8111], ["Si", 0.7556, 0.121, 0.4294], ["O", 0.9934, 0.9888, 0.6353], ["O", 0.1289, 0.1498, 0.7104], ["O", 0.9867, 0.9036, 0.5471], ["Si", 0.0054, 0.9965, 0.6928], ["Si", 0.8208, 0.0906, 0.3329], ["O", 0.7942, 0.3945, 0.6208], ["Si", 0.8292, 0.5167, 0.5157], ["Ga", 0.3584, 0.1964, 0.8349], ["Si", 0.909, 0.0089, 0.2427], ["O", 0.7082, 0.4925, 0.3871], ["O", 0.1829, 0.5769, 0.5452], ["O", 0.0966, 0.7953, 0.4866], ["O", 0.1932, 0.3004, 0.7907], ["O", 0.0072, 0.2953, 0.5395], ["O", 0.4796, 0.4918, 0.3593], ["O", 0.4989, 0.7535, 0.3592], ["O", 0.9537, 0.159, 0.2176], ["O", 0.1944, 0.0466, 0.3318], ["Si", 0.1402, 0.7764, 0.4335], ["O", 0.3642, 0.5515, 0.4223], ["Si", 0.6841, 0.8545, 0.7174], ["O", 0.2361, 0.4628, 0.6313], ["O", 0.6908, 0.3945, 0.5401], ["O", 0.1505, 0.267, 0.2901], ["O", 0.0484, 0.8853, 0.714], ["O", 0.8798, 0.7835, 0.3279], ["O", 0.6202, 0.819, 0.6639], ["O", 0.4916, 0.6725, 0.5826], ["Si", 0.9965, 0.7261, 0.6988], ["Si", 0.0241, 0.5951, 0.2777], ["O", 0.2227, 0.045, 0.8619], ["O", 0.8144, 0.1145, 0.481], ["O", 0.8361, 0.5786, 0.8263], ["Si", 0.686, 0.2864, 0.5814], ["O", 0.9846, 0.5344, 0.9058], ["O", 0.3268, 0.2409, 0.6189], ["Si", 0.8958, 0.9253, 0.5883], ["Ga", 0.5497, 0.1127, 0.2947], ["O", 0.3076, 0.9988, 0.6481], ["Ga", 0.8775, 0.6475, 0.3606], ["O", 0.4166, 0.2063, 0.389], ["O", 0.7629, 0.8945, 0.2175], ["Si", 0.0566, 0.8081, 0.5395], ["O", 0.5525, 0.2487, 0.8389], ["O", 0.6328, 0.7071, 0.7448], ["Ga", 0.8172, 0.3512, 0.3557], ["O", 0.5063, 0.4136, 0.4548], ["O", 0.2371, 0.7021, 0.4314], ["O", 0.8497, 0.0301, 0.5665], ["Si", 0.2532, 0.2576, 0.745], ["O", 0.8538, 0.9511, 0.7139], ["O", 0.877, 0.1589, 0.7801], ["O", 0.0747, 0.7321, 0.6469], ["O", 0.1299, 0.4359, 0.4629], ["O", 0.1141, 0.7599, 0.2901], ["O", 0.8354, 0.6415, 0.6781], ["O", 0.9119, 0.5225, 0.3246], ["O", 0.9285, 0.5763, 0.2309], ["O", 0.6358, 0.9496, 0.7463], ["Ga", 0.5216, 0.9233, 0.3709], ["O", 0.6918, 0.5364, 0.8952], ["O", 0.7795, 0.2976, 0.8789], ["O", 0.792, 0.2786, 0.4143], ["O", 0.5874, 0.0108, 0.4261], ["O", 0.4097, 0.9934, 0.3415], ["O", 0.1936, 0.8595, 0.5705], ["O", 0.0241, 0.304, 0.8768], ["Si", 0.6033, 0.7064, 0.6233], ["O", 0.1368, 0.4856, 0.3703], ["Si", 0.0714, 0.4482, 0.5147], ["O", 0.8276, 0.0657, 0.389], ["O", 0.0274, 0.9636, 0.2421], ["Si", 0.2092, 0.544, 0.4202], ["Ga", 0.363, 0.3534, 0.4134], ["Si", 0.1554, 0.8773, 0.8709], ["O", 0.6095, 0.4384, 0.763], ["Ga", 0.641, 0.455, 0.8302], ["Ga", 0.0397, 0.8748, 0.2939], ["Si", 0.2407, 0.2215, 0.3225], ["O", 0.6382, 0.0593, 0.829], ["O", 0.134, 0.7814, 0.8249], ["Ga", 0.0058, 0.6174, 0.7977], ["O", 0.2759, 0.8713, 0.905], ["Ga", 0.5413, 0.3614, 0.3439], ["O", 0.9384, 0.4703, 0.5], ["Si", 0.6289, 0.1667, 0.8653], ["O", 0.3278, 0.772, 0.627], ["O", 0.7789, 0.587, 0.4761], ["O", 0.0062, 0.814, 0.8994], ["Si", 0.4124, 0.1664, 0.6367], ["O", 0.541, 0.0876, 0.9118], ["Si", 0.9496, 0.3987, 0.8741], ["Si", 0.5058, 0.6336, 0.388], ["O", 0.9007, 0.261, 0.3229], ["Ga", 0.3481, 0.3989, 0.6449], ["Ga", 0.1005, 0.3889, 0.3153], ["Ga", 0.5668, 0.5368, 0.7187], ["Ga", 0.8705, 0.58, 0.6228], ["O", 0.0278, 0.6366, 0.7354], ["Ga", 0.3054, 0.6173, 0.5949], ["O", 0.2128, 0.2639, 0.3763], ["O", 0.762, 0.7693, 0.6003], ["Si", 0.7099, 0.0956, 0.7759], ["O", 0.1066, 0.5105, 0.2712], ["O", 0.0004, 0.4523, 0.8175], ["O", 0.348, 0.1903, 0.7682], ["O", 0.5006, 0.2512, 0.6823], ["O", 0.9982, 0.6801, 0.4071], ["Si", 0.6566, 0.5389, 0.4371], ["Si", 0.2369, 0.8446, 0.6241], ["O", 0.6495, 0.2898, 0.321], ["O", 0.527, 0.1834, 0.597], ["O", 0.3635, 0.3964, 0.7144], ["O", 0.3961, 0.2787, 0.3003], ["O", 0.4381, 0.3906, 0.8479], ["O", 0.5088, 0.0818, 0.234], ["H", 0.8951, 0.4897, 0.2138], ["H", 0.7121, 0.9322, 0.2014], ["H", 0.0444, 0.233, 0.228], ["H", 0.4549, 0.1246, 0.2242], ["H", 0.2579, 0.7772, 0.9101], ["H", 0.3822, 0.427, 0.834], ["H", 0.4473, 0.0036, 0.909], ["H", 0.6352, 0.499, 0.9234]]}, "structure_after_r2scan": {"lattice_angstrom": [[11.0, 0.0, 0.0], [-5.5, 9.526, 0.0], [0.0, 0.0, 28.199]], "sites_fractional": [["Mo", 0.2599, 0.7265, 0.0644], ["S", 0.9266, 0.3922, 0.0095], ["S", 0.9271, 0.3931, 0.1202], ["Mo", 0.4268, 0.06, 0.0641], ["S", 0.0928, 0.7261, 0.0092], ["S", 0.0938, 0.7272, 0.12], ["Mo", 0.2605, 0.2266, 0.0639], ["S", 0.9271, 0.8943, 0.009], ["S", 0.9271, 0.8938, 0.1199], ["Mo", 0.4269, 0.5601, 0.0639], ["S", 0.0932, 0.2266, 0.0088], ["S", 0.0949, 0.2267, 0.1195], ["Mo", 0.5934, 0.8932, 0.0641], ["S", 0.2595, 0.5597, 0.0088], ["S", 0.2609, 0.5602, 0.1197], ["Mo", 0.5939, 0.394, 0.0643], ["S", 0.26, 0.0595, 0.0086], ["S", 0.2603, 0.0602, 0.1195], ["Mo", 0.7608, 0.7277, 0.0643], ["S", 0.4277, 0.3937, 0.0084], ["S", 0.4266, 0.3935, 0.1194], ["Mo", 0.9269, 0.0602, 0.0645], ["S", 0.5941, 0.727, 0.0087], ["S", 0.5931, 0.7263, 0.1194], ["Mo", 0.7598, 0.2263, 0.0648], ["S", 0.4266, 0.8929, 0.009], ["S", 0.4267, 0.8932, 0.1196], ["Mo", 0.9274, 0.5599, 0.0646], ["S", 0.5946, 0.2278, 0.0093], ["S", 0.5926, 0.2268, 0.1198], ["Mo", 0.0934, 0.8934, 0.0643], ["S", 0.7621, 0.5613, 0.009], ["S", 0.7603, 0.5607, 0.1197], ["Mo", 0.0939, 0.3931, 0.0645], ["S", 0.7604, 0.0607, 0.0089], ["S", 0.7591, 0.0589, 0.1196], ["Si", 0.8283, 0.1441, 0.54], ["O", 0.6387, 0.0185, 0.3232], ["O", 0.6462, 0.191, 0.7522], ["Si", 0.2939, 0.0275, 0.3665], ["O", 0.625, 0.6551, 0.4188], ["O", 0.2133, 0.9136, 0.4071], ["O", 0.8946, 0.631, 0.5532], ["O", 0.8706, 0.0119, 0.3038], ["Ga", 0.8613, 0.6156, 0.891], ["Ga", 0.5148, 0.2359, 0.7431], ["O", 0.7387, 0.1923, 0.5719], ["O", 0.5321, 0.5396, 0.6524], ["Ga", 0.0056, 0.2764, 0.8113], ["Si", 0.7237, 0.1075, 0.4319], ["O", 0.9676, 0.9757, 0.6363], ["O", 0.1115, 0.1425, 0.7096], ["O", 0.9693, 0.8926, 0.5479], ["Si", 0.9876, 0.9871, 0.694], ["Si", 0.8057, 0.0792, 0.3374], ["O", 0.7462, 0.4085, 0.6206], ["Si", 0.8111, 0.498, 0.5129], ["Ga", 0.3364, 0.1824, 0.8362], ["Si", 0.8835, 0.9953, 0.2457], ["O", 0.689, 0.4726, 0.3836], ["O", 0.1723, 0.555, 0.5429], ["O", 0.0729, 0.7869, 0.4827], ["O", 0.1694, 0.2922, 0.7904], ["O", 0.9884, 0.2736, 0.5375], ["O", 0.4595, 0.4739, 0.3574], ["O", 0.4798, 0.7371, 0.3591], ["O", 0.9229, 0.1411, 0.2185], ["O", 0.1753, 0.0304, 0.3287], ["Si", 0.1214, 0.7585, 0.4314], ["O", 0.3467, 0.5333, 0.4217], ["Si", 0.669, 0.8449, 0.7188], ["O", 0.2178, 0.4511, 0.6327], ["O", 0.671, 0.3701, 0.5344], ["O", 0.1304, 0.2543, 0.2887], ["O", 0.0337, 0.8777, 0.7141], ["O", 0.8651, 0.7734, 0.3297], ["O", 0.6146, 0.8121, 0.6637], ["O", 0.4753, 0.6679, 0.5842], ["Si", 0.9708, 0.7157, 0.6987], ["Si", 0.9981, 0.5747, 0.275], ["O", 0.1989, 0.0301, 0.8614], ["O", 0.769, 0.1044, 0.4861], ["O", 0.8107, 0.5667, 0.8259], ["Si", 0.6627, 0.2825, 0.5828], ["O", 0.959, 0.5239, 0.9053], ["O", 0.3041, 0.2295, 0.6183], ["Si", 0.8763, 0.9118, 0.5886], ["Ga", 0.5384, 0.0944, 0.2923], ["O", 0.2769, 0.9824, 0.6436], ["Ga", 0.8615, 0.6324, 0.3592], ["O", 0.3965, 0.1877, 0.3855], ["O", 0.7322, 0.877, 0.2252], ["Si", 0.0321, 0.7916, 0.5363], ["O", 0.5298, 0.2353, 0.8377], ["O", 0.6122, 0.6959, 0.7453], ["Ga", 0.7918, 0.3374, 0.3561], ["O", 0.4877, 0.3929, 0.452], ["O", 0.2195, 0.6852, 0.433], ["O", 0.8193, 0.0079, 0.5666], ["Si", 0.2326, 0.249, 0.7462], ["O", 0.8386, 0.9418, 0.7172], ["O", 0.8536, 0.148, 0.7807], ["O", 0.0383, 0.7238, 0.6444], ["O", 0.1095, 0.415, 0.4607], ["O", 0.0874, 0.7404, 0.2871], ["O", 0.8062, 0.6409, 0.6819], ["O", 0.8888, 0.5049, 0.3225], ["O", 0.8983, 0.5509, 0.2292], ["O", 0.6159, 0.9379, 0.7462], ["Ga", 0.5008, 0.9064, 0.37], ["O", 0.6629, 0.5177, 0.8944], ["O", 0.7548, 0.2839, 0.8796], ["O", 0.7604, 0.2637, 0.4149], ["O", 0.5576, 0.9936, 0.4256], ["O", 0.3923, 0.9769, 0.3375], ["O", 0.1676, 0.8327, 0.567], ["O", 0.0016, 0.2952, 0.8768], ["Si", 0.5848, 0.6931, 0.6245], ["O", 0.127, 0.4789, 0.3683], ["Si", 0.0556, 0.4282, 0.5132], ["O", 0.8055, 0.0548, 0.3941], ["O", 0.0005, 0.9486, 0.242], ["Si", 0.1928, 0.5284, 0.4196], ["Ga", 0.3439, 0.3339, 0.411], ["Si", 0.1295, 0.8623, 0.8715], ["O", 0.5894, 0.4236, 0.7622], ["Ga", 0.6163, 0.4413, 0.8296], ["Ga", 0.0188, 0.8598, 0.2923], ["Si", 0.2196, 0.2055, 0.3201], ["O", 0.6137, 0.0461, 0.8291], ["O", 0.1093, 0.7676, 0.8251], ["Ga", 0.9806, 0.6055, 0.7973], ["O", 0.2494, 0.8575, 0.9063], ["Ga", 0.5197, 0.3438, 0.3396], ["O", 0.9268, 0.4579, 0.4999], ["Si", 0.6044, 0.1535, 0.8656], ["O", 0.2912, 0.7495, 0.6285], ["O", 0.7624, 0.5655, 0.4718], ["O", 0.9793, 0.8, 0.899], ["Si", 0.3861, 0.1501, 0.6353], ["O", 0.512, 0.0773, 0.9115], ["Si", 0.9243, 0.3875, 0.8743], ["Si", 0.4864, 0.6151, 0.3866], ["O", 0.8834, 0.249, 0.3271], ["Ga", 0.3264, 0.384, 0.6471], ["Ga", 0.0804, 0.3752, 0.3146], ["Ga", 0.5543, 0.5277, 0.7191], ["Ga", 0.8203, 0.5953, 0.6202], ["O", 0.0021, 0.6244, 0.7344], ["Ga", 0.2847, 0.6035, 0.5954], ["O", 0.1925, 0.2458, 0.3744], ["O", 0.7468, 0.7445, 0.6008], ["Si", 0.6868, 0.0837, 0.7762], ["O", 0.082, 0.4915, 0.2693], ["O", 0.9723, 0.4389, 0.8171], ["O", 0.3238, 0.1788, 0.7691], ["O", 0.4692, 0.2257, 0.6826], ["O", 0.9819, 0.6541, 0.4048], ["Si", 0.6375, 0.5173, 0.434], ["Si", 0.2035, 0.8252, 0.6223], ["O", 0.6283, 0.2708, 0.3185], ["O", 0.5026, 0.1713, 0.5954], ["O", 0.3464, 0.3868, 0.7157], ["O", 0.3739, 0.2626, 0.2973], ["O", 0.4134, 0.378, 0.8444], ["O", 0.5148, 0.0512, 0.2319], ["H", 0.8916, 0.4839, 0.2059], ["H", 0.6647, 0.9057, 0.2181], ["H", 0.0151, 0.218, 0.226], ["H", 0.5078, 0.1189, 0.2119], ["H", 0.2267, 0.7641, 0.9154], ["H", 0.3562, 0.4059, 0.8264], ["H", 0.4202, 0.9906, 0.9094], ["H", 0.6025, 0.4849, 0.9218]]}, "definitions": "The barrier for holes is the channel's valence edge less the insulator's, and that for electrons is the insulator's conduction edge less the channel's. By our own rule, the glass's valence edge passes over one filled level for every 20 anions, which in oxides usually puts it 0.2 to 0.7 eV under the highest, and with nitrogen can put it further. Its conduction edge passes over up to as many empty levels that are spread over fewer than ten atoms.", "run_times": ["r²SCAN and HSE06 on the channel in our DFT code, 2 runs (3 to 12 atoms): 8 to 30 s each on 16 vCPUs (AMD EPYC, Intel Xeon).", "melt, quench and vibrations of the glass with PET-MAD, 6 runs (112 atoms): 2,393 to 4,398 s each on 4 vCPUs (AMD EPYC).", "r²SCAN relaxation of the glass in our DFT code, 6 runs (112 atoms): 117 to 2,294 s each on 16 vCPUs (AMD EPYC, Intel Xeon).", "levels of the glass in our DFT code, once with HSE06 and twice with dielectric-dependent PBE0, 6 runs (112 atoms): 257 to 358 s each on 16 vCPUs (AMD EPYC).", "melt and quench of the film with PET-MAD, 16 runs (138 atoms): 972 to 2,376 s each on 4 vCPUs (AMD EPYC, Intel Xeon).", "relaxation of the sheet on the film with PET-MAD and D3, 16 runs (174 atoms): 334 to 1,632 s each on 4 vCPUs (AMD EPYC, Intel Xeon).", "r²SCAN+rVV10 relaxation of the stack in our DFT code, 16 runs (174 atoms): 50 to 188 s each on 16 vCPUs (AMD EPYC, Intel Xeon)."]}